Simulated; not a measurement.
{"formula": "CaCO3", "space_group": "P-1", "property": "relaxed structure and formation energy", "method": {"name": "r²SCAN", "program": "dft", "known_error": "On oxides and halides in our tests, it missed measured formation enthalpies by 0.07 eV per atom and volumes by 1% on average. Its competing phases and elements may have used any of our builds. Put on one zero, their energies agreed within 0.13 meV per atom in nine of ten, but about one magnetic run in fifty ended in another state."}, "notes": ["A learned potential took the relaxation's first steps, and DFT finished it. No distortion of lower symmetry was looked for, except any that an order of spins or orbitals brings, so the crystal may be unstable against one.", "The hull is built from a list of measured and predicted phases of these elements, in the same method. Most of those were relaxed by a learned potential and then loosely by DFT, which in a few left the potential's cell as it was.", "A label such as Ca1 counts that element's sites, in the structure's order.", "The formation energy is relative to fcc Ca, graphite and O₂ molecules.", "The gap in r²SCAN is typically 20 to 30% too narrow, by our tests."], "values": {"formation_energy_eV_per_atom": -2.431, "energy_above_hull_meV_per_atom": 0, "cohesive_energy_eV_per_atom": 6.07, "band_gap_eV": 5.75, "gap_is_direct": false, "least_direct_gap_eV": 5.81, "density_g_per_cm3": 2.85, "volume_Å3_per_atom": 11.67, "magnetic_order": "none", "dimensions_of_bonding": 3, "is_polar": false, "nearest_neighbours_Å": {"C–O": 1.26, "Ca–O": 2.29}, "neighbours": {"Ca1 and Ca2": "8 O at 2.29 to 2.69 Å", "C1 and C2": "3 O at 1.26 to 1.30 Å", "O1": "1 C at 1.27 Å and 2 Ca at 2.30 and 2.42 Å", "O2, O3, O4 and O5": "1 C at 1.29 to 1.30 Å and 3 Ca at 2.37 to 2.69 Å", "O6": "1 C at 1.26 Å and 2 Ca at 2.29 and 2.62 Å"}, "shortest_distances_of_other_pairs_Å": {"Ca–C": 2.8, "Ca–Ca": 3.82}, "lowest_mixture_of_other_formulas": [{"formula": "Ca2CO4", "space_group": "Pnma", "share_of_atoms": 0.7, "formation_energy_eV_per_atom": -2.573}, {"formula": "CO2", "space_group": "Pa-3", "share_of_atoms": 0.3, "formation_energy_eV_per_atom": -1.365, "structure_is_from": "the Materials Project"}], "energy_above_that_mixture_meV_per_atom": -221}, "measured": ["Measured on CaCO3 (R-3c): cohesive energy 5.908 eV per atom (standard enthalpy of atomisation).", "Measured on CaCO3 (R-3c): cohesive energy 2850 kJ/mol, or 5.908 eV per atom (standard enthalpy of atomization).", "Measured on CaCO3 (R-3c): cohesive energy 2850 kJ/mol (standard enthalpy of atomization).", "Measured on CaCO3 (calcite, R-3c): density 2.71 g/cm³ (298 K).", "Measured on CaCO3 (calcite (Iceland spar), R-3c): density 2.7 g/cm³ (290 K).", "Measured on CaCO3 (calcite, R-3c): formation enthalpy -1206.9 kJ/mol.", "Measured on CaCO3 (phase not stated): formation enthalpy -1207.1 kJ/mol (298 K, polymorph not named, listed separately from calcite).", "Measured on CaCO3 (limestone (calcite), R-3c): formation enthalpy -1206.9 kJ/mol (298.15 K).", "Measured on CaCO3 (R-3c): volume 12.25 Å³/atom (295 K, diffraction).", "Measured on CaCO3 (R-3c): volume 12.25 Å³/atom (diffraction).", "Measured on CaCO3 (R-3c): volume 12.26 Å³/atom (diffraction)."], "structure": {"cell": {"a": 6.211, "b": 6.416, "c": 6.429, "alpha": 94.12, "beta": 105.74, "gamma": 106.44}, "sites": [["Ca", "2i", 0.0409, 0.2642, 0.3273], ["Ca", "2i", 0.4521, 0.8081, 0.222], ["C", "2i", 0.0105, 0.2408, 0.7767], ["C", "2i", 0.4795, 0.2691, 0.2649], ["O", "2i", 0.0431, 0.7717, 0.0467], ["O", "2i", 0.0837, 0.6494, 0.3629], ["O", "2i", 0.1422, 0.1372, 0.7227], ["O", "2i", 0.3802, 0.1372, 0.3802], ["O", "2i", 0.389, 0.7958, 0.8329], ["O", "2i", 0.438, 0.45, 0.2477]], "relaxed_in": "r²SCAN", "before_relaxation": {"source": "a calculated one from the Materials Project", "space_group": "P-1", "cell": {"a": 6.207, "b": 6.432, "c": 6.436, "alpha": 93.84, "beta": 106.18, "gamma": 106.72}, "sites": [["Ca", "2i", 0.0432, 0.2649, 0.3314], ["Ca", "2i", 0.4502, 0.8083, 0.2213], ["C", "2i", 0.0124, 0.2414, 0.7782], ["C", "2i", 0.4829, 0.2701, 0.266], ["O", "2i", 0.0371, 0.7706, 0.0431], ["O", "2i", 0.0852, 0.6491, 0.3616], ["O", "2i", 0.1422, 0.1374, 0.7214], ["O", "2i", 0.3804, 0.1363, 0.3792], ["O", "2i", 0.387, 0.7958, 0.8328], ["O", "2i", 0.4465, 0.4535, 0.2524]]}}, "notes_on_the_results": {"notes": ["Through its 8 O, each Ca shares edges with 6 Ca and 2 C, and corners with 2 Ca and 4 C. Through its 3 O, each C shares edges with 2 Ca, and corners with 4 Ca.", "Another structure of this formula, a measured one (COD 9000965) in space group R-3c, lies 3 meV per atom below the crystal, which counts as a tie, and its volume is about 5% larger.", "The relaxed crystal is itself among the listed phases, one from the Materials Project, and the Materials Project or the COD lists a sample in its space group.", "No moments survive from a start with parallel spins.", "The band gap is indirect, from Γ to a point near k = (0.12, 0.23, 0.33). The least direct gap lies at a point near k = (0.17, 0.18, 0.24). Here k is in the reciprocal axes of the conventional cell."]}, "run_times": {"relaxation_and_ground_state": ["The learned potential PET-MAD, first guess at the structure, which DFT may not use (20 atoms): 18 s on 4 vCPUs (AMD EPYC).", "r²SCAN single point, 2 runs (20 atoms): 12 s (48 k-points, spin-polarised) and 17 s (180 k-points) on 16 vCPUs (AMD EPYC).", "r²SCAN relaxation (20 atoms, 48 k-points, 6 steps): 13 s on 16 vCPUs (AMD EPYC).", "r²SCAN single point with band energies, 3 runs (20 atoms, 48 k-points): from 6 s (bands at 15 k-points) to 10 s (bands at 180 k-points) on 16 vCPUs (AMD EPYC), summing to 23 s.", "Together these used 19 vCPU-minutes."]}}